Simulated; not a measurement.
{"formula": "C2H5Cl3O", "space_group": "Pca2_1", "property": "spin–orbit splittings at the band edges", "method": {"name": "r²SCAN with spin–orbit coupling", "program": "dft", "known_error": "In our tests on 11 semiconductors with no atom heavier than tellurium, r²SCAN's split-off energies were typically 5% under the measured ones (in Carrier and Wei, arXiv:cond-mat/0403409), while its gaps are usually too narrow, and its spin splittings have had only one test against measurement (Sakano et al., arXiv:1205.3005)."}, "notes": ["The bands, and so the gap, were made self-consistent with spin–orbit coupling, with no atom moved.", "Coordinates of k are in the reciprocal axes of the conventional cell.", "The remaining notes are on the crystal's structure and ground state.", "In a crystal of molecules, the gap in r²SCAN+rVV10 was typically 35 to 45% narrower than by G₀W₀ in our tests."], "structure": {"cell": {"a": 19.078, "b": 7.241, "c": 4.337}, "sites": [["C", "4a", 0.1129, 0.1993, 0], ["C", "4a", 0.1755, 0.7265, 0.2726], ["H", "4a", 0.155, 0.7002, 0.0423], ["H", "4a", 0.1372, 0.1371, 0.2012], ["H", "4a", 0.1316, 0.7273, 0.4348], ["H", "4a", 0.2113, 0.6145, 0.335], ["H", "4a", 0.2378, 0.9124, 0.4614], ["O", "4a", 0.2105, 0.9005, 0.2675], ["Cl", "4a", 0.0508, 0.366, 0.1204], ["Cl", "4a", 0.0721, 0.0213, 0.7867], ["Cl", "4a", 0.1807, 0.3022, 0.7779]], "relaxed_in": "r²SCAN+rVV10", "starting_structure": "a measured one from the Crystallography Open Database"}, "values": {"r²SCAN_gap_without_the_coupling_eV": 4.8, "r²SCAN_gap_with_the_coupling_eV": 4.8, "valence_top_at": "near k = (0.33, 0.21, 0.38)", "conduction_bottom_at": "Γ", "valence_spin_splitting_meV": 4, "conduction_spin_splitting_meV": 0, "conduction_spin_splitting_coefficient_α_eV_Å": "under 0.05"}, "ground_state": {"method": "r²SCAN+rVV10", "program": "dft", "energy_above_hull_meV_per_atom": 239, "magnetic_order": "none"}, "notes_on_the_results": {"notes": ["Without the coupling, neither edge is a threefold level that lies clear of the other bands, so no split-off energy is given.", "Spins at the valence edge: the band's two branches lie 4.1 meV apart. The edge is a valley away from the k-points at which time reversal makes them meet, so it has no linear coefficient.", "Spins at the conduction edge: the band's two branches lie within 1 meV of each other. Near Γ they have no splitting that is linear in k, or one with a coefficient under 0.05 eV Å. The fit gives about 0.011, which is too small to be resolved here.", "The remaining notes are on the crystal's structure and ground state.", "Its volume ends 8% smaller and its cell's c ends 7% shorter than in the measured structure from which it began. The calculation leaves out thermal and zero-point expansion."]}, "run_times": {"this_property": ["r²SCAN single point (44 atoms, 16 k-points): 35 s on 4 vCPUs (Intel Xeon).", "r²SCAN single point (44 atoms, 60 k-points): 14 s on 16 vCPUs (AMD EPYC).", "r²SCAN single point with band energies, 2 runs (44 atoms, 16 k-points): 20 s (bands at 43 k-points) and 25 s (bands at 25 k-points) on 16 vCPUs.", "r²SCAN+SOC single point with band energies (44 atoms, 16 k-points, with a search for the band edges over many further k-points): 92 s on 16 vCPUs (AMD EPYC).", "Together these used 43 vCPU-minutes."]}}